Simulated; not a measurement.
{"formula": "Ca6In2O", "space_group": "Fm-3m", "property": "magnetic moments under pressure", "method": {"name": "r²SCAN, from cells of slightly less and more volume with the shape and atoms relaxed, at 0 K", "program": "dft", "known_error": "In our tests of r²SCAN on three strongly magnetic metals, the net moment's fall with pressure was within 12% of the measured one in two of them, but three times too small in YFe₂, and in 29 crystals whose d ln m/d ln V was 1 or more, another meta-GGA found no magnetic order in half, and typically differed by a factor of two in the rest."}, "notes": ["The remaining notes are on the crystal's structure and ground state.", "r²SCAN can give a metal moments that are too large, or that the real one lacks, and can choose the wrong order."], "values": {"log_moment_slope_with_log_volume": 0.72, "hydrostatic_bulk_modulus_GPa": 36.8}, "structure": {"cell": {"a": 9.946}, "sites": [["Ca", "24e", 0.2406, 0, 0], ["In", "8c", 0.25, 0.25, 0.25], ["O", "4a", 0, 0, 0]], "relaxed_in": "r²SCAN", "starting_structure": "a calculated one from the Alexandria database"}, "ground_state": {"method": "r²SCAN", "program": "dft", "energy_above_hull_meV_per_atom": 46, "magnetic_order": "ferromagnetic"}, "notes_on_the_results": {"notes": ["With 2% less and more volume (steps of 0.02 in ln V), and the shape and atoms relaxed, in the same magnetic order, the pressure changes by +0.76 and −0.71 GPa, which is a bulk modulus of 36.8 GPa.", "The integral of the spin density's size, which is 0.20 μB per atom, changes by −1.64% when squeezed and by +1.25% when stretched, so d ln m/d ln V is 0.72. The net moment changes by −0.019 and +0.012 μB per formula unit."]}, "run_times": {"this_property": ["r²SCAN relaxation in a fixed cell, 3 runs (9 atoms, 7×7×7 k-mesh, spin-polarised): from 15 s (2 steps) to 24 s (3 steps) on 16 vCPUs (AMD EPYC), summing to 55 s."]}}